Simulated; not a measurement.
{"formula": "SrFe2(SeO3)4", "space_group": "P2/m", "property": "infrared spectrum", "method": {"name": "r²SCAN+U (U = 2.5 eV on Fe), from the harmonic vibrations at Γ and the Born charges, with those charges from Berry phases, and with the electronic permittivity in HSE06", "program": "dft", "known_error": "In our tests of r²SCAN on 200 measured infrared and Raman lines of 41 crystals, half of the frequencies were within 1.6% and nine in ten within 7%, soft ones worst, but no intensity was compared with a measurement; none of those tests was on a magnet."}, "notes": ["In our tests HSE06's electronic permittivity was 5% below the measured one in MnO, and 7 to 25% below PBEsol+U's in four oxides.", "By symmetry, the optical modes are 14Ag + 10Bg, seen in Raman spectra alone; and 12Au + 18Bu, seen in infrared spectra alone.", "Only a few kinds of bond are examined in naming a mode's motion, so it may also stretch others.", "The magnetic order has less symmetry than the atoms, and the modes are averaged over its domains, so any splitting that it causes is left out.", "The lines are at their harmonic, transverse frequencies. Stability away from Γ wasn't calculated. Intensities are areas, averaged over directions and for a mole of the formula as it's written. A relative one has the largest as 100, and is null where symmetry forbids the line. Brackets give the direction of the field that is absorbed. Only the main shares of the kinetic energy are given.", "The remaining notes are on the crystal's structure and ground state.", "In our tests on oxides, the gap in r²SCAN with a U missed measured ones by 0.5 eV on average, and was about as often too wide as too narrow.", "r²SCAN+U can choose the wrong magnetic order, or give one to a crystal that really has none."], "values": {"infrared_active_lines": 30, "strongest_line_cm-1": 634, "its_intensity_km_per_mol": 3157, "total_intensity_km_per_mol": 14935, "highest_polar_longitudinal_frequency_cm-1": 886, "lines": [{"frequency_cm-1": 73, "symmetry": "Bg", "relative_intensity": null, "raman_active": true, "kinetic_energy": "O 56%, Se 44%", "motion": "shifts SeO₃ groups"}, {"frequency_cm-1": 78, "symmetry": "Au (∥ b)", "relative_intensity": 0, "raman_active": false, "kinetic_energy": "Se 46%, Sr 23%, O 19%", "motion": "shifts SeO₃ groups"}, {"frequency_cm-1": 90, "symmetry": "Au (∥ b)", "relative_intensity": 0, "raman_active": false, "kinetic_energy": "Sr 62%"}, {"frequency_cm-1": 91, "symmetry": "Bu (⊥ b)", "relative_intensity": 1, "raman_active": false, "kinetic_energy": "Sr 52%, O 18%, Se 16%"}, {"frequency_cm-1": 94, "symmetry": "Ag", "relative_intensity": null, "raman_active": true, "kinetic_energy": "Se 59%, O 41%", "motion": "shifts SeO₃ groups"}, {"frequency_cm-1": 104, "symmetry": "Bu (⊥ b)", "relative_intensity": 1, "raman_active": false, "kinetic_energy": "Sr 42%, O 22%, Fe 18%"}, {"frequency_cm-1": 110, "symmetry": "Bg", "relative_intensity": null, "raman_active": true, "kinetic_energy": "O 57%, Se 43%", "motion": "shifts SeO₃ groups"}, {"frequency_cm-1": 142, "symmetry": "Bu (⊥ b)", "relative_intensity": 2, "raman_active": false, "kinetic_energy": "Se 49%, O 20%, Fe 17%", "motion": "shifts SeO₃ groups"}, {"frequency_cm-1": 146, "symmetry": "Bg", "relative_intensity": null, "raman_active": true, "kinetic_energy": "O 75%, Se 25%", "motion": "turns SeO₃ groups"}, {"frequency_cm-1": 149, "symmetry": "Bg", "relative_intensity": null, "raman_active": true, "kinetic_energy": "O 74%, Se 26%", "motion": "turns SeO₃ groups"}, {"frequency_cm-1": 152, "symmetry": "Ag", "relative_intensity": null, "raman_active": true, "kinetic_energy": "Se 76%, O 24%", "motion": "shifts SeO₃ groups"}, {"frequency_cm-1": 153, "symmetry": "Bu (⊥ b)", "relative_intensity": 0, "raman_active": false, "kinetic_energy": "Se 43%, O 29%, Fe 17%", "motion": "shifts SeO₃ groups"}, {"frequency_cm-1": 155, "symmetry": "Au (∥ b)", "relative_intensity": 0, "raman_active": false, "kinetic_energy": "O 88%", "motion": "turns SeO₃ groups"}, {"frequency_cm-1": 161, "symmetry": "Bu (⊥ b)", "relative_intensity": 6, "raman_active": false, "kinetic_energy": "O 36%, Fe 29%, Sr 19%"}, {"frequency_cm-1": 168, "symmetry": "Au (∥ b)", "relative_intensity": 4, "raman_active": false, "kinetic_energy": "O 97%", "motion": "turns SeO₃ groups"}, {"frequency_cm-1": 178, "symmetry": "Bu (⊥ b)", "relative_intensity": 8, "raman_active": false, "kinetic_energy": "O 34%, Sr 30%, Se 20%"}, {"frequency_cm-1": 190, "symmetry": "Ag", "relative_intensity": null, "raman_active": true, "kinetic_energy": "Se 70%, O 30%", "motion": "shifts SeO₃ groups"}, {"frequency_cm-1": 216, "symmetry": "Ag", "relative_intensity": null, "raman_active": true, "kinetic_energy": "Se 70%, O 30%", "motion": "shifts SeO₃ groups"}, {"frequency_cm-1": 234, "symmetry": "Bu (⊥ b)", "relative_intensity": 14, "raman_active": false, "kinetic_energy": "Fe 61%, O 23%, Se 16%"}, {"frequency_cm-1": 245, "symmetry": "Bu (⊥ b)", "relative_intensity": 11, "raman_active": false, "kinetic_energy": "Fe 66%, O 18%"}, {"frequency_cm-1": 246, "symmetry": "Ag", "relative_intensity": null, "raman_active": true, "kinetic_energy": "O 73%, Se 27%", "motion": "turns SeO₃ groups"}, {"frequency_cm-1": 250, "symmetry": "Au (∥ b)", "relative_intensity": 0, "raman_active": false, "kinetic_energy": "Fe 40%, O 39%, Se 21%"}, {"frequency_cm-1": 255, "symmetry": "Au (∥ b)", "relative_intensity": 4, "raman_active": false, "kinetic_energy": "Fe 46%, O 44%"}, {"frequency_cm-1": 258, "symmetry": "Au (∥ b)", "relative_intensity": 61, "raman_active": false, "kinetic_energy": "Fe 52%, O 47%"}, {"frequency_cm-1": 262, "symmetry": "Bg", "relative_intensity": null, "raman_active": true, "kinetic_energy": "O 92%", "motion": "turns SeO₃ groups"}, {"frequency_cm-1": 278, "symmetry": "Bg", "relative_intensity": null, "raman_active": true, "kinetic_energy": "O 93%", "motion": "turns SeO₃ groups"}, {"frequency_cm-1": 283, "symmetry": "Au (∥ b)", "relative_intensity": 2, "raman_active": false, "kinetic_energy": "O 91%"}, {"frequency_cm-1": 296, "symmetry": "Ag", "relative_intensity": null, "raman_active": true, "kinetic_energy": "O 92%", "motion": "turns SeO₃ groups"}, {"frequency_cm-1": 319, "symmetry": "Bu (⊥ b)", "relative_intensity": 8, "raman_active": false, "kinetic_energy": "O 54%, Fe 39%"}, {"frequency_cm-1": 331, "symmetry": "Bu (⊥ b)", "relative_intensity": 6, "raman_active": false, "kinetic_energy": "O 52%, Fe 39%", "motion": "stretches Fe–O"}, {"frequency_cm-1": 343, "symmetry": "Ag", "relative_intensity": null, "raman_active": true, "kinetic_energy": "O 90%", "motion": "bends SeO₃ groups"}, {"frequency_cm-1": 348, "symmetry": "Bu (⊥ b)", "relative_intensity": 9, "raman_active": false, "kinetic_energy": "O 65%, Fe 20%", "motion": "bends SeO₃ groups"}, {"frequency_cm-1": 363, "symmetry": "Bu (⊥ b)", "relative_intensity": 13, "raman_active": false, "kinetic_energy": "O 73%", "motion": "bends SeO₃ groups"}, {"frequency_cm-1": 371, "symmetry": "Bg", "relative_intensity": null, "raman_active": true, "kinetic_energy": "O 95%", "motion": "bends SeO₃ groups"}, {"frequency_cm-1": 378, "symmetry": "Bg", "relative_intensity": null, "raman_active": true, "kinetic_energy": "O 95%", "motion": "bends SeO₃ groups"}, {"frequency_cm-1": 387, "symmetry": "Ag", "relative_intensity": null, "raman_active": true, "kinetic_energy": "O 92%", "motion": "bends SeO₃ groups"}, {"frequency_cm-1": 404, "symmetry": "Au (∥ b)", "relative_intensity": 2, "raman_active": false, "kinetic_energy": "O 89%", "motion": "bends SeO₃ groups"}, {"frequency_cm-1": 428, "symmetry": "Au (∥ b)", "relative_intensity": 6, "raman_active": false, "kinetic_energy": "O 88%", "motion": "bends SeO₃ groups"}, {"frequency_cm-1": 503, "symmetry": "Ag", "relative_intensity": null, "raman_active": true, "kinetic_energy": "O 87%", "motion": "bends SeO₃ groups"}, {"frequency_cm-1": 508, "symmetry": "Bu (⊥ b)", "relative_intensity": 22, "raman_active": false, "kinetic_energy": "O 76%", "motion": "bends SeO₃ groups"}, {"frequency_cm-1": 535, "symmetry": "Bu (⊥ b)", "relative_intensity": 27, "raman_active": false, "kinetic_energy": "O 77%, Se 15%", "motion": "bends SeO₃ groups"}, {"frequency_cm-1": 541, "symmetry": "Ag", "relative_intensity": null, "raman_active": true, "kinetic_energy": "O 88%", "motion": "bends SeO₃ groups"}, {"frequency_cm-1": 634, "symmetry": "Au (∥ b)", "relative_intensity": 100, "raman_active": false, "kinetic_energy": "O 79%, Se 20%", "motion": "stretches Se–O antisymmetrically"}, {"frequency_cm-1": 640, "symmetry": "Bg", "relative_intensity": null, "raman_active": true, "kinetic_energy": "O 82%, Se 18%", "motion": "stretches Se–O antisymmetrically"}, {"frequency_cm-1": 650, "symmetry": "Bg", "relative_intensity": null, "raman_active": true, "kinetic_energy": "O 83%, Se 17%", "motion": "stretches Se–O antisymmetrically"}, {"frequency_cm-1": 652, "symmetry": "Au (∥ b)", "relative_intensity": 12, "raman_active": false, "kinetic_energy": "O 79%, Se 20%", "motion": "stretches Se–O antisymmetrically"}, {"frequency_cm-1": 711, "symmetry": "Bu (⊥ b)", "relative_intensity": 63, "raman_active": false, "kinetic_energy": "O 85%, Se 15%", "motion": "stretches Se–O antisymmetrically"}, {"frequency_cm-1": 717, "symmetry": "Bu (⊥ b)", "relative_intensity": 52, "raman_active": false, "kinetic_energy": "O 84%, Se 15%", "motion": "stretches Se–O antisymmetrically"}, {"frequency_cm-1": 727, "symmetry": "Ag", "relative_intensity": null, "raman_active": true, "kinetic_energy": "O 82%, Se 18%", "motion": "stretches Se–O antisymmetrically"}, {"frequency_cm-1": 783, "symmetry": "Ag", "relative_intensity": null, "raman_active": true, "kinetic_energy": "O 90%", "motion": "stretches Se–O"}, {"frequency_cm-1": 825, "symmetry": "Bu (⊥ b)", "relative_intensity": 15, "raman_active": false, "kinetic_energy": "O 90%", "motion": "stretches Se–O symmetrically"}, {"frequency_cm-1": 838, "symmetry": "Ag", "relative_intensity": null, "raman_active": true, "kinetic_energy": "O 91%", "motion": "stretches Se–O"}, {"frequency_cm-1": 843, "symmetry": "Bu (⊥ b)", "relative_intensity": 23, "raman_active": false, "kinetic_energy": "O 90%", "motion": "stretches Se–O"}, {"frequency_cm-1": 879, "symmetry": "Ag", "relative_intensity": null, "raman_active": true, "kinetic_energy": "O 88%", "motion": "stretches Se–O"}]}, "structure": {"cell": {"a": 7.109, "b": 5.403, "c": 7.184, "beta": 91.5}, "sites": [["Sr", "1a", 0, 0, 0], ["Fe", "1c", 0, 0, 0.5], ["Fe", "1e", 0.5, 0.5, 0], ["Se", "2m", 0.4114, 0, 0.7789], ["Se", "2n", 0.2066, 0.5, 0.3909], ["O", "2m", 0.269, 0, 0.5873], ["O", "2n", 0.3942, 0.5, 0.254], ["O", "4o", 0.0727, 0.2567, 0.3063], ["O", "4o", 0.3173, 0.234, 0.9103]], "relaxed_in": "r²SCAN+U (U = 2.5 eV on Fe)", "starting_structure": "a calculated one from the Materials Project"}, "ground_state": {"method": "r²SCAN+U", "program": "dft", "energy_above_hull_meV_per_atom": 5, "magnetic_order": "antiferromagnetic"}, "notes_on_the_results": {"notes": ["The Born charges, as means over directions and each element's atoms, are 2.65 for Sr, 4.18 for Fe, 3.03 for Se and −1.93 for O. A line's dipole needn't follow from the mean Born charges, since their principal values run from 3.31 to 5.00 for Fe, from 1.35 to 3.99 for Se and from −3.95 to −0.88 for O."]}, "run_times": {"this_property": ["r²SCAN+U finite-difference Γ-point phonons with their ground state (38 atoms, 30 k-points, spin-polarised): 1.8 h on 16 vCPUs (Intel Xeon).", "r²SCAN+U single point with Berry-phase polarisation, 58 runs (38 atoms, 4×4×4 k-mesh, spin-polarised): 75 s to 4.5 min each on 16 vCPUs (Intel Xeon), summing to 2.4 h.", "HSE06 single point (38 atoms, 8 k-points, spin-polarised): 1.7 min on 16 vCPUs (Intel Xeon).", "HSE06 DFPT permittivity and Born charges with their ground state (38 atoms, 8 k-points, further k-points of its own for the field's response, spin-polarised): 15 min on 32 vCPUs (Intel Xeon).", "Together these used 75 vCPU-hours."]}}